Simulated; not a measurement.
{"fragment": "CH3CH(CH3)NH", "formula": "C3H8N", "face": "NiSi(111)", "about": "Part of a network of reactions for the thermal atomic layer deposition of NiSi on itself. The slab was cut from the crystal at rev-vdW-DF2's lattice (a = 5.156, b = 3.364, c = 5.600 Å), and is 8.2 Å thick, with its lowest 57% of atoms held and Ni and Si outermost. In rev-vdW-DF2 it had the lowest surface energy, by only 1 to 3%, of 39 endings of 9 low-index faces that aren't polar, each in its smallest cell, at chemical potentials midway between those of the film's equilibria with its two neighbouring solids. In rev-vdW-DF2's tests of this slab with Cl, CO and an adatom, a finer k-mesh than the energies' moved an energy of adsorption by up to 0.01 eV (0.8%), a wider cell (where the site was the same) by 0.009 eV (0.7%), and more held layers by 0.03 eV (2.3%), where the percentages are of those energies' mean size.", "method": "Plane-wave PAW DFT. rev-vdW-DF2 made the structures and vibrations, from starts that learned potentials proposed, and r²SCAN+rVV10, optB88-vdW and RPBE are single points on those structures. optB88-vdW is close kin to rev-vdW-DF2, so their agreement shows little, and RPBE has no dispersion, so it binds large fragments too weakly. A star marks what is adsorbed. Each fragment is alone in its cell on a clean face, where a film that grows is crowded and rough. Energies are electronic, with no zero-point energy unless they say so. The slab is Ni42Si48, with its lowest 51 atoms held, in a cell of 1.16 nm² by 25 Å, with a dipole correction. Its k-mesh is 2×2 shifted for structures and 3×3 shifted for energies, which are extrapolated from a Gaussian smearing of 0.2 eV. Each energy had a search for lower electronic states. rev-vdW-DF2's also tested for a magnet, and the other methods have spin only where it found one. Free molecules and solids were relaxed in rev-vdW-DF2 too, in cells and meshes of their own, and each method has one cutoff for them and the slab. Atoms count as bonded within 1.22 times the sum of their covalent radii plus 0.1 Å, and hollows of different stacking aren't told apart. Wavenumbers are with the slab held still, so by the reduced mass the stretch of a bond to one of its atoms is too low, by up to about half where that atom is much the lighter.", "search": "The learned potential PET-MAD relaxed 112 starts, which were made by docking it at random sites. It then tried 64 changes to the lowest. Another learned potential relaxed 144 more starts. DFT relaxed 5 of the proposed structures.", "known_errors": ["Against 9 binding energies of H, O and small molecules on Ru, Rh and Ir, derived from measurements, the mean absolute error was 0.33 eV (29% of the mean size) in rev-vdW-DF2, 0.49 (43%) in r²SCAN+rVV10, 0.33 (29%) in optB88-vdW and 0.29 (25%) in RPBE. In rev-vdW-DF2, all of them were too strong. RPBE's error is mostly that of NH₃ and two alkanes, which it binds too weakly or not at all. In rev-vdW-DF2, 7 differences between them of over 0.2 eV (0.61 on average) were 25% off, and 100% had the right sign. So rev-vdW-DF2 missed our pass mark (0.2 eV and 25%, with differences under 50% off and 85% right in sign). Trends between faces are barely tested. No measured case had a halogen, a precursor or a large ligand, or was on Mo or a compound.", "A random 75 early fragments were searched again, about three times as hard and from another seed. In rev-vdW-DF2 that found a state over 0.1 eV lower (3% of a mean formation energy) in 6 of them, by at most 0.8 eV. The larger ones among them had had about 50 to 65 starts on PET-MAD, where later ones have 112."], "first_starts_that_became_something_else_on_PET-MAD": {"CH3C(CH3)NH* + H*": 4}, "formation_energy_eV": {"reaction": "3 CH4(g) + NH3(g) → CH3CH(CH3)NH* + 3.5 H2(g)", "rev-vdW-DF2": 0.76, "r²SCAN+rVV10": 0.86, "optB88-vdW": 0.7, "RPBE": 1.97, "range": "1.27 eV, 118% of their mean size (0.16 eV without RPBE)", "signs": "agree"}, "in_rev-vdW-DF2": {"bonded": "N to 1 Si", "bonds_to_the_slab_Å": {"N11–Si(s)": [1.76]}, "own_bonds_Å": {"C1–C5": 1.52, "C5–C7": 1.53, "C5–N11": 1.48}, "bader_charge_e": -0.64, "bader_charges_e": {"C1": 0.02, "C5": 0.35, "C7": 0.02, "N11": -1.4}, "work_function_eV": {"clean": 4.92, "with_it": 4.26}, "largest_move_of_a_slab_atom_Å": 0.14, "poses_and_their_eV_above_it_on_the_structures_mesh": [["N to 1 Si", 0.0], ["N to 2 Si", 0.01], ["N to 1 Si", 0.04]], "structure_Å": "C1 0.00 0.00 3.49; H2 -0.97 -0.31 3.91; H3 0.69 0.17 4.33; H4 0.39 -0.82 2.87; C5 -0.16 1.27 2.66; H6 0.82 1.54 2.23; C7 -0.68 2.45 3.47; H8 -0.75 3.35 2.85; H9 0.00 2.67 4.31; H10 -1.68 2.23 3.89; N11 -1.05 1.00 1.51; H12 -1.99 0.69 1.81; Si(s) -0.97 1.79 -0.06"}, "run_times": ["a search for a fragment's poses with the learned potential PET-MAD (102 atoms): 593 s on 16 vCPUs (AMD EPYC).", "relaxations with a learned potential, and not DFT (102 atoms): 17 s on one shared H100.", "rev-vdW-DF2 relaxation of a slab, 6 runs (90 to 102 atoms): 40 to 264 s each on 16 vCPUs (AMD EPYC, Intel Xeon).", "rev-vdW-DF2 single point on a slab, with a search for lower electronic states, 3 runs (90 to 102 atoms): 27 to 377 s each on 16 vCPUs (AMD EPYC).", "r²SCAN+rVV10 single point on a slab, with a search for lower electronic states, 2 runs (90 to 102 atoms): 126 to 798 s each on 16 vCPUs (AMD EPYC, Intel Xeon).", "optB88-vdW single point on a slab, with a search for lower electronic states, 2 runs (90 to 102 atoms): 44 to 65 s each on 16 vCPUs (AMD EPYC).", "RPBE single point on a slab, with a search for lower electronic states, 2 runs (90 to 102 atoms): 29 to 33 s each on 16 vCPUs (AMD EPYC).", "rev-vdW-DF2 force constants of an adsorbate by finite differences in the DFT code, 2 runs (102 atoms): 904 to 1,318 s each on 16 vCPUs (AMD EPYC, Intel Xeon)."]}